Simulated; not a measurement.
{"material": "amorphous Y₀.₆Al₀.₄O₁.₀₉N₀.₂₇ on GaN", "family": "amorphous insulators on GaN and silicon carbide", "design": {"channel": "GaN", "host": "Y", "guest": "Al", "share": 0.4, "nitrogen": 0.2}, "what": "one cell of amorphous Y₀.₆Al₀.₄O₁.₀₉N₀.₂₇", "formula": "Al19Y28N13O51", "method": "Quenched from the melt with the learned potential PET-MAD, which also gave the vibrations, and relaxed with its cell in r²SCAN (our DFT code). The gap with vibrations is from one snapshot, so its difference from the gap at rest is noisy. A gap is at Γ. It passes over one filled level for every 20 anions, and up to as many empty ones that are spread over fewer than ten atoms. The optical permittivity is from r²SCAN in VASP.", "check_against_measurements": {"summary": "Barriers for holes were compared with 18 photoemission values from three groups, mostly of simple oxides on GaN. A change of insulator within one group's values was 0.63 eV off, against 1.03 eV for predicting no change, but among the metal oxides alone it was hardly better than predicting no change. Barriers for electrons failed the same check (1.6 eV off, no better than no change), and oxynitrides, the interface's own dipole and the other properties are unchecked.", "properties": {"barrier for holes": {"bar": "missed, with an error in a change of 0.63 eV, where 0.5 was allowed and predicting no change gives 1.03", "least_change_taken_as_resolved": "0.65 eV"}}, "failed": {"barrier for electrons": "an error in a change of 1.63 eV, against a bar of 0.50 and 1.60 for predicting no change"}}, "known_limit": "Against 12 measured cases on GaN and SiC, ten of this method's conduction edges were within about 0.8 eV, as often high as low. MgO's was about 3 eV too low, and that of an oxide of Al and Ti 1.5 eV too high. So a change in the barrier for electrons between insulators was no better than predicting none.", "caveats": ["By our own rule, a cell is partly crystallised if its cations' strongest Bragg peak is over half a perfect crystal's. Glassy ones have 0.15 to 0.4 of it, and some lie between.", "The hybrid's gaps of these glasses can miss those of real films by about 2 eV either way. Silica's is 9.9 eV against a measured 8.9 (Afanas'ev and Stesmans, 2000), and MgO's barriers on GaN are 2.3 eV for holes and 0.1 for electrons, against a measured 1.2 and 2.8 (Supardan and colleagues, 2019)."], "quench_ps": 13.8, "partly_crystallised": false, "density_g_cm3": 4.227, "optical_permittivity_zz": 3.769, "gap_ev": {"r2scan": 3.094, "hse06": 3.892, "dielectric_dependent_pbe0": 4.738, "dielectric_dependent_pbe0_with_vibrations": 4.591}, "cations": {"Al": {"anions_around": 4.105, "median_bond_angstrom": 1.802}, "Y": {"anions_around": 5.714, "median_bond_angstrom": 2.305}}, "largest_force_left_ev_angstrom": 0.052, "structure_from_learned_potential": {"lattice_angstrom": [[11.638, 0.0, 0.0], [0.0, 11.638, 0.0], [0.0, 0.0, 11.638]], "sites_fractional": [["Y", 0.4966, 0.6587, 0.1811], ["O", 0.8556, 0.1788, 0.5513], ["O", 0.8904, 0.5893, 0.7717], ["Y", 0.9206, 0.8894, 0.1627], ["Al", 0.1066, 0.2533, 0.3316], ["Y", 0.1013, 0.8238, 0.9129], ["O", 0.8256, 0.5831, 0.0688], ["Y", 0.0741, 0.1386, 0.0921], ["Al", 0.7367, 0.4847, 0.3861], ["O", 0.1793, 0.6676, 0.3082], ["Al", 0.2746, 0.642, 0.97], ["O", 0.7763, 0.957, 0.5721], ["Y", 0.182, 0.3229, 0.8155], ["Al", 0.2883, 0.7466, 0.3759], ["Al", 0.1317, 0.6651, 0.165], ["Al", 0.8844, 0.3166, 0.611], ["O", 0.0775, 0.785, 0.7235], ["Y", 0.6006, 0.0277, 0.1649], ["Al", 0.3605, 0.1962, 0.2362], ["O", 0.1935, 0.0276, 0.9833], ["O", 0.4357, 0.5593, 0.5552], ["O", 0.656, 0.3531, 0.3584], ["N", 0.6305, 0.9633, 0.9767], ["Y", 0.7934, 0.6874, 0.9001], ["O", 0.8507, 0.7384, 0.519], ["O", 0.2898, 0.3249, 0.9638], ["Al", 0.9627, 0.4733, 0.4267], ["O", 0.61, 0.3947, 0.6665], ["O", 0.6413, 0.5625, 0.4769], ["N", 0.3774, 0.5681, 0.0622], ["O", 0.5062, 0.8543, 0.1727], ["O", 0.4039, 0.1539, 0.3758], ["N", 0.8243, 0.3107, 0.1716], ["Y", 0.8081, 0.9981, 0.9017], ["Y", 0.4525, 0.2358, 0.9966], ["Y", 0.276, 0.4152, 0.1281], ["O", 0.8217, 0.339, 0.7471], ["Y", 0.9447, 0.4602, 0.1571], ["N", 0.6497, 0.6482, 0.7715], ["O", 0.8057, 0.2054, 0.9195], ["Al", 0.9221, 0.2401, 0.8252], ["O", 0.9915, 0.1541, 0.2988], ["O", 0.915, 0.0874, 0.7508], ["N", 0.2068, 0.2313, 0.2081], ["Y", 0.643, 0.8175, 0.6754], ["Y", 0.0653, 0.5955, 0.7247], ["Y", 0.443, 0.9675, 0.4342], ["O", 0.9477, 0.8925, 0.3559], ["Y", 0.0717, 0.1316, 0.6182], ["O", 0.2215, 0.1384, 0.7456], ["Al", 0.7851, 0.083, 0.652], ["O", 0.703, 0.0465, 0.3237], ["O", 0.0735, 0.9546, 0.5555], ["Al", 0.3756, 0.127, 0.686], ["N", 0.5701, 0.3793, 0.9519], ["O", 0.0174, 0.2942, 0.6942], ["Y", 0.254, 0.5226, 0.5238], ["O", 0.4008, 0.868, 0.9818], ["O", 0.6493, 0.5581, 0.2329], ["N", 0.4239, 0.1085, 0.8386], ["O", 0.4139, 0.0849, 0.1443], ["N", 0.1638, 0.1854, 0.4636], ["O", 0.5963, 0.6991, 0.0098], ["Al", 0.5462, 0.8409, 0.0212], ["N", 0.8415, 0.4152, 0.5028], ["O", 0.1015, 0.9674, 0.1752], ["O", 0.6392, 0.1907, 0.0918], ["Y", 0.7433, 0.531, 0.6554], ["O", 0.0384, 0.2528, 0.9244], ["Al", 0.7801, 0.6394, 0.2025], ["Y", 0.517, 0.3943, 0.5091], ["Y", 0.2238, 0.8674, 0.6185], ["Y", 0.7435, 0.8698, 0.4059], ["N", 0.5679, 0.8139, 0.4891], ["O", 0.9283, 0.8503, 0.9714], ["Al", 0.5566, 0.0161, 0.84], ["Y", 0.6309, 0.378, 0.1534], ["O", 0.042, 0.3893, 0.3312], ["Al", 0.3867, 0.8228, 0.8414], ["O", 0.9951, 0.719, 0.1873], ["Al", 0.7928, 0.1996, 0.0693], ["O", 0.8704, 0.066, 0.085], ["O", 0.3973, 0.2451, 0.5991], ["O", 0.1389, 0.6371, 0.896], ["Al", 0.2776, 0.0462, 0.8629], ["Y", 0.6535, 0.282, 0.8064], ["O", 0.2618, 0.9025, 0.8041], ["Al", 0.5179, 0.6624, 0.4753], ["O", 0.2014, 0.4661, 0.697], ["N", 0.2864, 0.9014, 0.3482], ["Y", 0.519, 0.5613, 0.8921], ["O", 0.2116, 0.7559, 0.0677], ["O", 0.4193, 0.6702, 0.3529], ["O", 0.3609, 0.005, 0.5962], ["O", 0.5034, 0.8846, 0.7742], ["Y", 0.8098, 0.21, 0.3471], ["O", 0.3625, 0.6772, 0.8457], ["O", 0.1223, 0.5221, 0.1179], ["O", 0.8021, 0.8463, 0.7816], ["Y", 0.2965, 0.9272, 0.1385], ["Y", 0.9881, 0.7082, 0.3816], ["Al", 0.312, 0.236, 0.4702], ["O", 0.3314, 0.3807, 0.429], ["O", 0.7632, 0.7878, 0.2287], ["O", 0.0528, 0.5647, 0.5092], ["Y", 0.9225, 0.8545, 0.6377], ["O", 0.2524, 0.7177, 0.5225], ["N", 0.667, 0.0864, 0.7528], ["N", 0.8681, 0.5574, 0.3162], ["O", 0.439, 0.3158, 0.1775], ["Y", 0.1045, 0.0022, 0.3627]]}, "structure_after_r2scan": {"lattice_angstrom": [[11.497, -0.061, -0.086], [-0.061, 11.756, 0.139], [-0.086, 0.139, 11.628]], "sites_fractional": [["Y", 0.5, 0.6587, 0.1818], ["O", 0.8507, 0.1817, 0.549], ["O", 0.8906, 0.5936, 0.7705], ["Y", 0.9224, 0.8891, 0.1629], ["Al", 0.1033, 0.2517, 0.3315], ["Y", 0.1012, 0.8179, 0.912], ["O", 0.8261, 0.5836, 0.0675], ["Y", 0.0755, 0.1388, 0.0903], ["Al", 0.7354, 0.4852, 0.3821], ["O", 0.1802, 0.6719, 0.3122], ["Al", 0.2733, 0.64, 0.9747], ["O", 0.7792, 0.9563, 0.5699], ["Y", 0.1838, 0.3189, 0.8103], ["Al", 0.2914, 0.7495, 0.3802], ["Al", 0.1325, 0.665, 0.169], ["Al", 0.8808, 0.3175, 0.6099], ["O", 0.0807, 0.7816, 0.7232], ["Y", 0.5997, 0.0265, 0.1637], ["Al", 0.3605, 0.1947, 0.2373], ["O", 0.1962, 0.0308, 0.9856], ["O", 0.4366, 0.5585, 0.5566], ["O", 0.6574, 0.3524, 0.3557], ["N", 0.6319, 0.9657, 0.9755], ["Y", 0.791, 0.6869, 0.8985], ["O", 0.8498, 0.7361, 0.5199], ["O", 0.2873, 0.3244, 0.9641], ["Al", 0.9629, 0.4721, 0.4268], ["O", 0.6117, 0.395, 0.6632], ["O", 0.6399, 0.563, 0.4706], ["N", 0.3814, 0.5653, 0.0633], ["O", 0.5108, 0.8526, 0.1729], ["O", 0.4038, 0.1578, 0.3792], ["N", 0.8265, 0.3097, 0.1672], ["Y", 0.8104, 0.9983, 0.9011], ["Y", 0.4519, 0.2366, 0.9964], ["Y", 0.2778, 0.4128, 0.1279], ["O", 0.8217, 0.3374, 0.7464], ["Y", 0.9457, 0.46, 0.1573], ["N", 0.6469, 0.6486, 0.7684], ["O", 0.8036, 0.2027, 0.9173], ["Al", 0.9215, 0.2382, 0.8226], ["O", 0.9881, 0.1512, 0.3014], ["O", 0.9132, 0.0889, 0.7503], ["N", 0.2048, 0.2307, 0.21], ["Y", 0.6399, 0.8201, 0.6768], ["Y", 0.068, 0.5946, 0.7261], ["Y", 0.4483, 0.974, 0.4363], ["O", 0.9491, 0.8905, 0.3565], ["Y", 0.0674, 0.1306, 0.6163], ["O", 0.2201, 0.1364, 0.7436], ["Al", 0.7838, 0.081, 0.6483], ["O", 0.6964, 0.044, 0.3268], ["O", 0.074, 0.9547, 0.5577], ["Al", 0.3749, 0.1278, 0.685], ["N", 0.5693, 0.3805, 0.9478], ["O", 0.0173, 0.2924, 0.6905], ["Y", 0.2534, 0.5232, 0.5224], ["O", 0.4007, 0.8713, 0.9844], ["O", 0.6526, 0.555, 0.2315], ["N", 0.4252, 0.1102, 0.839], ["O", 0.4126, 0.0832, 0.1501], ["N", 0.163, 0.185, 0.4646], ["O", 0.5971, 0.7021, 0.008], ["Al", 0.5486, 0.8422, 0.0219], ["N", 0.8391, 0.4202, 0.5047], ["O", 0.1029, 0.9686, 0.1774], ["O", 0.6386, 0.1906, 0.0923], ["Y", 0.7433, 0.5354, 0.6528], ["O", 0.0391, 0.2511, 0.922], ["Al", 0.7844, 0.6388, 0.2009], ["Y", 0.5166, 0.3969, 0.5062], ["Y", 0.2276, 0.8681, 0.6188], ["Y", 0.7435, 0.8667, 0.4054], ["N", 0.5662, 0.8135, 0.4916], ["O", 0.9316, 0.854, 0.9723], ["Al", 0.5557, 0.0162, 0.8378], ["Y", 0.6323, 0.3783, 0.1488], ["O", 0.0386, 0.3858, 0.3339], ["Al", 0.3838, 0.8257, 0.8461], ["O", 0.9951, 0.7196, 0.1874], ["Al", 0.7931, 0.1987, 0.0671], ["O", 0.8712, 0.0663, 0.0852], ["O", 0.3971, 0.2478, 0.5999], ["O", 0.1355, 0.6328, 0.9006], ["Al", 0.2771, 0.0462, 0.8634], ["Y", 0.6502, 0.2798, 0.8027], ["O", 0.2581, 0.9052, 0.8067], ["Al", 0.5179, 0.6623, 0.4759], ["O", 0.2033, 0.4671, 0.6983], ["N", 0.2902, 0.9036, 0.3524], ["Y", 0.516, 0.5627, 0.8904], ["O", 0.2137, 0.7529, 0.0693], ["O", 0.4192, 0.6698, 0.3523], ["O", 0.3633, 0.008, 0.5964], ["O", 0.5006, 0.8854, 0.7757], ["Y", 0.8058, 0.2085, 0.3454], ["O", 0.3578, 0.6818, 0.85], ["O", 0.1257, 0.5234, 0.1253], ["O", 0.8026, 0.8465, 0.7831], ["Y", 0.2956, 0.9266, 0.1397], ["Y", 0.9894, 0.7073, 0.383], ["Al", 0.3116, 0.239, 0.4697], ["O", 0.3296, 0.3834, 0.4268], ["O", 0.7647, 0.7837, 0.2303], ["O", 0.0536, 0.5636, 0.509], ["Y", 0.9226, 0.8503, 0.6386], ["O", 0.2526, 0.7187, 0.5258], ["N", 0.6637, 0.0851, 0.7455], ["N", 0.871, 0.556, 0.3151], ["O", 0.4402, 0.3125, 0.1755], ["Y", 0.1059, 0.0029, 0.3642]]}, "run_times": ["r²SCAN and HSE06 on the channel's crystal in our DFT code (4 atoms): 11 s on 16 vCPUs (Intel Xeon).", "melt, quench and vibrations of the glass with PET-MAD, 6 runs (111 atoms): 3,149 to 3,688 s each on 4 vCPUs (AMD EPYC).", "r²SCAN relaxation of the glass in our DFT code, 6 runs (111 atoms): 101 to 685 s each on 16 vCPUs (AMD EPYC, Intel Xeon).", "levels of the glass in our DFT code, once with HSE06 and twice with dielectric-dependent PBE0, 6 runs (111 atoms): 219 to 407 s each on 16 vCPUs (AMD EPYC, Intel Xeon).", "melt and quench of the insulator on the channel with PET-MAD, 10 runs (294 atoms): 663 to 2,223 s each on 16 vCPUs (AMD EPYC, Intel Xeon).", "r²SCAN relaxation of the stack in our DFT code, 10 runs (384 atoms): 368 to 1,001 s each on 16 vCPUs (AMD EPYC, Intel Xeon)."]}